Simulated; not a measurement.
{"title": "PH₃(g) → PH₂* + H*, at the two atoms of one dimer (bare Ge and bare Ge) on Ge(001)-2×1, strained by −3.0% in its plane", "sort": "dissociative adsorption", "process": "epitaxy on Ge from the vapour, or its doping, pretreatment or contamination", "equation": "PH₃(g) → PH₂* + H*", "surface": "Ge(001)-2×1, strained by −3.0% in its plane: rows of dimers, eight to a cell. It is clean. The site is the two atoms of one dimer (Ge and Ge), which are bare. In the equation, * marks a group on the surface.", "molecules": ["phosphine"], "series": [{"series": "dissociative adsorption, as the strain changes (reaction: PH₃(g) → PH₂* + H*; crystal: Ge; face: (001)-2×1; cover of the other sites: none; at the two atoms of one dimer (bare Ge and bare Ge))", "what_changes": "the strain", "here": "strained by −3.0% in its plane"}, {"series": "dissociative adsorption, as the crystal changes (reaction: PH₃(g) → PH₂* + H*; face: (001)-2×1; cover of the other sites: none; site: the two atoms of one dimer; strain: strained by −3.0% in its plane)", "what_changes": "the crystal", "here": "Ge, at the two atoms of one dimer (bare Ge and bare Ge)"}, {"series": "dissociative adsorption, as the reaction changes (crystal: Ge; face: (001)-2×1; cover of the other sites: none; strain: strained by −3.0% in its plane; at the two atoms of one dimer (bare Ge and bare Ge))", "what_changes": "the reaction", "here": "PH₃(g) → PH₂* + H*"}], "method": {"slab": "The slab has 7 atomic layers, and was built, before its strain, at the bulk's r²SCAN+rVV10 lattice constants. Its lowest two layers are held, as is the underside's ending of H. The top's reconstruction and cover were chosen, and weren't tested against others. For this record DFT relaxed all but the 64 held atoms of the slab's 144 (Ge₁₁₂H₃₂), in a periodic cell of 15.52 by 15.52 Å at 90° (2.41 nm²) that is 25 Å high.", "dft": "Plane-wave PAW DFT in our DFT code, with a cutoff of 510 eV (around which the plane waves fade out), the single k-point (0.25, 0.25), Gaussian smearing of 0.02 eV and a dipole correction. Each gas is one molecule in a box, at the same cutoff. Structures were converged on r²SCAN+rVV10's own forces, to 0.03 eV/Å unless a doubt says otherwise, by our optimiser, in which a learned potential only chooses the next point. Each energy is then a single point with a search for lower electronic states, magnetic ones included. The values in HSE06-D3(BJ), rev-vdW-DF2 and RPBE are such single points on r²SCAN+rVV10's structures, and not those methods' own minima or saddles. RPBE has no dispersion term, so can put a state that dispersion binds, as it does a large adsorbed molecule, far too high.", "search": "Paths were searched with the potential PET-MAD (PET-MAD-S 1.6, learned from r²SCAN without spin), with D3(BJ) added. From 2 choices of reacting atoms it relaxed 215 poses with the bonds half made, tried to climb from 25 of them to saddles, and drove the bonds from 20 other starts, and found 42 paths, repeats included. Some of those tries were on this slab with its other bare atoms of group IV capped by H, since the potential can let them catch the fragments. A saddle from there was only a first guess on the bare slab. 3 of the lowest paths were then tried in DFT. The record gives one that runs downhill from the gas if there is one, and otherwise the lowest, preferring those without side reactions. Each saddle has a negative curvature in DFT, and was followed down on both sides. A lower path, or another reaction altogether, may exist. Any barrier between the gas and the path's start wasn't searched for in DFT.", "zero_point_terms": "They are harmonic, from the vibrations of 10 atoms at and around the reacting bonds, with all the others held. Each is for r²SCAN+rVV10's own states, and needn't suit a method whose value is between others.", "warnings": "The optimiser's points go through the program's interface for dynamics, which can warn of a trajectory's energy whenever the search jumps to an unrelated structure. A real change of electronic state at a given structure shows against its single point, and is then listed as a doubt."}, "known_errors": ["This sort of step missed our check against measurements. Against 3 measured activation energies of hydrides' and HCl's sticking on Si(001) and Ge(001), with zero-point terms added and the lowest of our mechanisms for each, r²SCAN+rVV10 was off by 0.33 eV on average (98% of their mean size), and too low in each. On the same structures the error was 0.26 eV (77%) in HSE06-D3(BJ), 0.21 eV (62%) in rev-vdW-DF2, 0.19 eV (57%) in RPBE. An apparent activation energy of sticking is only a rough measure of the saddle's energy from the gas.", "In 94 random steps of this kind, a second search with two to four times the tries found a path more than 0.1 eV lower, or one with no barrier, in 6, where barriers averaged 1.0 eV. Six slower ones hadn't ended, and neither search can find a mechanism that wasn't among its routes.", "On our structures, mostly of non-metals, VASP's single points repeated 133 of r²SCAN+rVV10's barriers to 0.008 eV on average (1% of their mean size), and 159 reaction energies to 0.012 eV (1%). A finer k-mesh moved such values by under 0.01 eV on average (under 1%), and by 0.17 eV at most.", "Energies are electronic ones, extrapolated to no smearing, with no zero-point, thermal or entropy terms and no spin–orbit coupling. They hold for this slab and coverage, and the slab's size wasn't varied for this case."], "reacting_bonds": {"site_and_mechanism": "PH₂ goes to a surface Ge atom and H to the other", "bonds_to_form": ["P145–Ge11", "H146–Ge12"], "bonds_to_break": ["P145–H146"]}, "outcome": "One saddle was found on the path.", "values": [{"quantity": "barrier", "definition": "The energy of the saddle less that of the path's start.", "eV": {"r²SCAN+rVV10": 0.92, "HSE06-D3(BJ)": 1.05, "rev-vdW-DF2": 0.95, "RPBE": 0.93}, "agreement": "The slab's 3 methods with dispersion span 0.13 eV, or 14% of r²SCAN+rVV10's value.", "zero_point_term_to_add_eV": {"r²SCAN+rVV10": -0.11}}, {"quantity": "saddle's energy from the gas", "definition": "The energy of the saddle less that of the reactants apart. It's negative where the saddle lies below the gas's level.", "eV": {"r²SCAN+rVV10": -0.13, "HSE06-D3(BJ)": -0.12, "rev-vdW-DF2": 0.12, "RPBE": 0.56}, "agreement": "The slab's 3 methods with dispersion disagree on the sign, and span 0.25 eV, or 192% of r²SCAN+rVV10's value. RPBE, without dispersion, has the opposite sign to r²SCAN+rVV10.", "zero_point_term_to_add_eV": {"r²SCAN+rVV10": -0.02}}, {"quantity": "reverse barrier", "definition": "The energy of the saddle less that of the path's end.", "eV": {"r²SCAN+rVV10": 1.41, "HSE06-D3(BJ)": 1.48, "rev-vdW-DF2": 1.28, "RPBE": 1.32}, "agreement": "The slab's 3 methods with dispersion span 0.20 eV, or 14% of r²SCAN+rVV10's value.", "zero_point_term_to_add_eV": {"r²SCAN+rVV10": -0.06}}, {"quantity": "adsorption energy", "definition": "The energy of the path's start less that of the reactants apart. It's negative where the gas binds. In that state Ge11–P145 formed already, though none of the step's bonds has parted. Only places near the reacting sites were searched.", "eV": {"r²SCAN+rVV10": -1.05, "HSE06-D3(BJ)": -1.17, "rev-vdW-DF2": -0.82, "RPBE": -0.38}, "agreement": "The slab's 3 methods with dispersion agree on the sign, and span 0.35 eV, or 33% of r²SCAN+rVV10's value. RPBE, without dispersion, has the same sign as r²SCAN+rVV10.", "zero_point_term_to_add_eV": {"r²SCAN+rVV10": 0.08}}, {"quantity": "reaction energy", "definition": "The energy of the path's end less that of the reactants apart. It's negative where the step releases energy. The product is the minimum in which this path ends, and may not be the lowest.", "eV": {"r²SCAN+rVV10": -1.54, "HSE06-D3(BJ)": -1.6, "rev-vdW-DF2": -1.16, "RPBE": -0.76}, "agreement": "The slab's 3 methods with dispersion agree on the sign, and span 0.44 eV, or 29% of r²SCAN+rVV10's value. RPBE, without dispersion, has the same sign as r²SCAN+rVV10.", "zero_point_term_to_add_eV": {"r²SCAN+rVV10": 0.04}}], "rate_constants": {"about": "log₁₀ of rates in s⁻¹ over one saddle at one site, by harmonic transition-state theory. Each takes its method's energies, and r²SCAN+rVV10's quantum vibrations of the atoms that the zero-point terms cover, with those under 50 cm⁻¹ raised to that. The spread is that of the methods with dispersion. It isn't the whole error, since tunnelling, other paths, anharmonic motion and the other atoms' entropy are left out. None is given where a barrier is too low for the theory, or from a molecule that the method binds by under 3kT. They haven't been checked against measurements, and aren't rates of growth or etching.", "tables": [{"of": "From the gas over the saddle. It's for a free site and an ideal gas at 1 Torr, and holds while adsorbed molecules mostly desorb again. None is given where they would mostly fill the site.", "rates": [{"celsius": 300, "log10_per_second": {"r²SCAN+rVV10": 3.1, "HSE06-D3(BJ)": 3.0, "rev-vdW-DF2": 0.9, "RPBE": -2.9}, "spread_in_decades": 2.2}, {"celsius": 400, "log10_per_second": {"r²SCAN+rVV10": 3.0, "HSE06-D3(BJ)": 2.9, "rev-vdW-DF2": 1.1, "RPBE": -2.1}, "spread_in_decades": 1.9}, {"celsius": 500, "log10_per_second": {"r²SCAN+rVV10": 2.9, "HSE06-D3(BJ)": 2.8, "rev-vdW-DF2": 1.3, "RPBE": -1.5}, "spread_in_decades": 1.6}]}, {"of": "From the path's start over the saddle. The molecule can desorb instead, so this doesn't rank gases by how readily they react.", "rates": [{"celsius": 300, "log10_per_second": {"r²SCAN+rVV10": 4.9, "HSE06-D3(BJ)": 3.8, "rev-vdW-DF2": 4.7, "RPBE": 4.9}, "spread_in_decades": 1.1}, {"celsius": 400, "log10_per_second": {"r²SCAN+rVV10": 6.0, "HSE06-D3(BJ)": 5.1, "rev-vdW-DF2": 5.9, "RPBE": 6.0}, "spread_in_decades": 0.9}, {"celsius": 500, "log10_per_second": {"r²SCAN+rVV10": 6.9, "HSE06-D3(BJ)": 6.0, "rev-vdW-DF2": 6.7, "RPBE": 6.8}, "spread_in_decades": 0.9}]}, {"of": "Backwards from the path's end over the saddle.", "rates": [{"celsius": 300, "log10_per_second": {"r²SCAN+rVV10": 0.8, "HSE06-D3(BJ)": 0.1, "rev-vdW-DF2": 1.9, "RPBE": 1.5}, "spread_in_decades": 1.8}, {"celsius": 400, "log10_per_second": {"r²SCAN+rVV10": 2.5, "HSE06-D3(BJ)": 2.0, "rev-vdW-DF2": 3.5, "RPBE": 3.2}, "spread_in_decades": 1.5}, {"celsius": 500, "log10_per_second": {"r²SCAN+rVV10": 3.9, "HSE06-D3(BJ)": 3.4, "rev-vdW-DF2": 4.7, "RPBE": 4.4}, "spread_in_decades": 1.3}]}]}, "states": {"about": "All of these are r²SCAN+rVV10's, unless a key names another method. An atom's number is its place in the cell, and a bonded neighbour is any atom within about 1.3 times the sum of the covalent radii, which at a saddle can be a mere contact. Energies count from the surface before the step, with any arriving gas far away. An imaginary wavenumber is from DFT's curvature along a direction that the optimiser's model gave, so its size is a lower limit. Stiff vibrations are the harmonic ones above 1300 cm⁻¹, of the atoms around the reacting bonds alone. Bader's charges are left out where their basins were doubtful, and on a slab with covalent bonds between like atoms, where their signs can mislead. Löwdin's are on another scale, and are too positive by the electrons that their orbitals miss, as their mean shows. A slab's gap and edges are those of the whole thin slab at its k-points, surface states and underside included, so they aren't the material's own. Those points omit Γ, so they can overstate even the slab's gap, and serve only to compare states. Where a molecule has no bound empty level, its LUMO is a state of its box. The dipole is the whole cell's, and is positive where its positive end is on top.", "in_order": [{"state": "the surface before the step", "is": "a minimum", "bonded_neighbours_Å": {"Ge11": "Ge27 2.41, Ge23 2.41, Ge12 2.52", "Ge12": "Ge24 2.50, Ge28 2.50, Ge11 2.52"}, "loewdin_charges_e": {"Ge11": 0.21, "Ge12": -0.09, "mean of all atoms": 0.03}, "gap_eV": {"r²SCAN+rVV10": 0.78, "HSE06-D3(BJ)": 1.16}, "band_edges_from_the_vacuum_eV": {"r²SCAN+rVV10": {"highest_filled": -5.02, "lowest_empty": -4.24}, "HSE06-D3(BJ)": {"highest_filled": -5.12, "lowest_empty": -3.97}}, "dipole_e_Å": -0.09}, {"state": "the arriving gas", "is": "a molecule of PH₃", "lengths_Å": {"P145–H146": 1.42}, "stiff_vibrations_per_cm": [2395, 2403, 2405], "bonded_neighbours_Å": {"P145": "H146 1.42, H147 1.42, H148 1.42", "H146": "P145 1.42"}, "loewdin_charges_e": {"P145": 0.06, "H146": 0.04, "mean of all atoms": 0.05}, "homo_lumo_gap_eV": {"r²SCAN+rVV10": 6.77, "HSE06-D3(BJ)": 6.92}}, {"state": "the path's start", "is": "a minimum", "energy_eV": -1.05, "lengths_Å": {"P145–Ge11": 2.39, "H146–Ge12": 4.3, "P145–H146": 1.41}, "stiff_vibrations_per_cm": [2355, 2449, 2463], "bonded_neighbours_Å": {"Ge11": "P145 2.39, Ge27 2.44, Ge23 2.44, Ge12 2.57", "Ge12": "Ge24 2.51, Ge28 2.51, Ge11 2.57", "P145": "H147 1.41, H146 1.41, H148 1.42, Ge11 2.39", "H146": "P145 1.41"}, "loewdin_charges_e": {"Ge11": 0.04, "Ge12": -0.12, "P145": 0.45, "H146": 0.07, "mean of all atoms": 0.03}, "gap_eV": {"r²SCAN+rVV10": 0.78, "HSE06-D3(BJ)": 1.16}, "dipole_e_Å": 0.36}, {"state": "the saddle", "is": "a saddle", "energy_eV": -0.13, "lengths_Å": {"P145–Ge11": 2.35, "H146–Ge12": 1.93, "P145–H146": 1.65}, "angles_deg": {"H146–P145–Ge11": 86, "P145–H146–Ge12": 119}, "imaginary_wavenumber_per_cm": 891, "stiff_vibrations_per_cm": [2307, 2441], "bonded_neighbours_Å": {"Ge11": "P145 2.35, Ge23 2.42, Ge27 2.42, Ge12 2.53", "Ge12": "H146 1.93, Ge28 2.45, Ge24 2.45, Ge11 2.53", "P145": "H147 1.41, H148 1.43, H146 1.65, Ge11 2.35", "H146": "P145 1.65, Ge12 1.93"}, "loewdin_charges_e": {"Ge11": 0.03, "Ge12": -0.09, "P145": 0.23, "H146": 0.06, "mean of all atoms": 0.03}, "gap_eV": {"r²SCAN+rVV10": 0.8, "HSE06-D3(BJ)": 1.18}, "dipole_e_Å": 0.19}, {"state": "the path's end", "is": "a minimum", "energy_eV": -1.54, "lengths_Å": {"P145–Ge11": 2.34, "H146–Ge12": 1.54, "P145–H146": 3.91}, "stiff_vibrations_per_cm": [2060, 2340, 2358], "bonded_neighbours_Å": {"Ge11": "P145 2.34, Ge23 2.43, Ge27 2.43, Ge12 2.49", "Ge12": "H146 1.54, Ge28 2.43, Ge24 2.43, Ge11 2.49", "P145": "H147 1.42, H148 1.43, Ge11 2.34", "H146": "Ge12 1.54"}, "loewdin_charges_e": {"Ge11": 0.09, "Ge12": 0.11, "P145": 0.01, "H146": -0.01, "mean of all atoms": 0.03}, "gap_eV": {"r²SCAN+rVV10": 0.79, "HSE06-D3(BJ)": 1.17}, "dipole_e_Å": -0.11}]}, "structures": {"about": "Positions in Å of the reacting groups and the atoms that hold them, with the vacuum along +z. The slab is periodic in its plane, so two bonded atoms may be printed a cell apart. The minima and saddles are r²SCAN+rVV10's.", "the path's start": "Ge11 8.61 7.76 15.31; Ge12 11.08 7.76 16.01; Ge23 7.85 5.68 14.26; Ge24 11.55 5.98 14.31; Ge27 7.85 9.83 14.26; Ge28 11.55 9.54 14.31; P145 7.37 7.75 17.35; H146 7.55 6.65 18.20; H147 7.58 8.83 18.23; H148 5.96 7.77 17.22", "the saddle": "Ge11 8.45 7.75 15.32; Ge12 10.94 7.76 15.73; Ge23 7.83 5.66 14.28; Ge24 11.56 5.90 14.27; Ge27 7.83 9.85 14.30; Ge28 11.58 9.64 14.29; P145 8.54 7.64 17.67; H146 10.16 7.43 17.47; H147 8.57 8.99 18.08; H148 7.44 7.17 18.46", "the path's end": "Ge11 8.36 7.76 15.51; Ge12 10.85 7.76 15.55; Ge23 7.86 5.72 14.29; Ge24 11.56 5.85 14.25; Ge27 7.85 9.80 14.29; Ge28 11.56 9.67 14.24; P145 7.63 7.61 17.73; H146 11.46 7.76 16.96; H147 7.70 9.01 17.94; H148 6.25 7.65 17.37"}, "run_times": ["relaxations with the learned potential PET-MAD and D3(BJ) (144 atoms): 31 s on 8 vCPUs (Intel Xeon).", "r²SCAN+rVV10 relaxation in our DFT code, with the learned potential PET-MAD choosing the steps, 4 runs (144 to 148 atoms): 119 to 294 s each on 16 vCPUs (AMD EPYC, Intel Xeon, Intel Xeon 6975P-C).", "r²SCAN+rVV10 single point in our DFT code, with a search for lower electronic states, 7 runs (144 to 148 atoms): 190 to 720 s each on 16 vCPUs (AMD EPYC, Intel Xeon).", "search for the step's paths with the learned potential PET-MAD and D3(BJ), 2 runs (148 to 162 atoms): 1,580 to 5,764 s each on 16 vCPUs (AMD EPYC).", "r²SCAN+rVV10 relaxation of a molecule in our DFT code, with the learned potential PET-MAD choosing the steps, 2 runs (4 atoms): 12 to 22 s each on 8 vCPUs (AMD EPYC).", "r²SCAN+rVV10 single point of a molecule in our DFT code, with a search for lower electronic states (4 atoms): 16 s on 8 vCPUs (AMD EPYC).", "r²SCAN+rVV10 search for saddles and their ends in our DFT code, with the learned potential PET-MAD choosing the steps (148 atoms): 4,218 s on 16 vCPUs (Intel Xeon).", "rev-vdW-DF2 single point of a molecule in our DFT code, with a search for lower electronic states (4 atoms): 9 s on 8 vCPUs (AMD EPYC).", "RPBE single point of a molecule in our DFT code, with a search for lower electronic states (4 atoms): 6 s on 8 vCPUs (AMD EPYC).", "HSE06-D3(BJ) single point of a molecule in our DFT code, with a search for lower electronic states (4 atoms): 10 s on 8 vCPUs (AMD EPYC).", "rev-vdW-DF2 single point in our DFT code, with a search for lower electronic states (144 atoms): 176 s on 16 vCPUs (AMD EPYC).", "RPBE single point in our DFT code, with a search for lower electronic states (144 atoms): 160 s on 16 vCPUs (Intel Xeon).", "a run of our DFT code that needed more memory, 2 runs (144 to 148 atoms): 363 to 879 s each on 16 vCPUs (AMD EPYC, Intel Xeon).", "HSE06-D3(BJ) single point in our DFT code, with a search for lower electronic states (144 atoms): 1,053 s on 32 vCPUs (Intel Xeon).", "rev-vdW-DF2 single points on 3 structures in our DFT code, with a search for lower electronic states (148 atoms): 768 s on 16 vCPUs (Intel Xeon).", "RPBE single points on 3 structures in our DFT code, with a search for lower electronic states (148 atoms): 883 s on 16 vCPUs (Intel Xeon).", "HSE06-D3(BJ) single points on 3 structures in our DFT code, with a search for lower electronic states (148 atoms): 2,847 s on 32 vCPUs (Intel Xeon).", "r²SCAN+rVV10 force constants by finite differences in our DFT code, 4 runs (144 to 148 atoms): 1,711 to 2,216 s each on 16 vCPUs (AMD EPYC, Intel Xeon).", "r²SCAN+rVV10 force constants by finite differences in our DFT code (4 atoms): 36 s on 8 vCPUs (AMD EPYC)."]}